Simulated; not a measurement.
{"formula": "Rb2KMoF6", "space_group": "Fm-3m", "property": "electronic permittivity and Born charges", "method": {"name": "HSE06 perturbation theory, with the ions held, on the structure from r²SCAN+U (U = 2.7 eV on Mo), in its magnetic order", "program": "dft", "known_error": "In our tests of HSE06 on 15 magnetic insulators, beside four in which it gave no value or didn't finish, the electronic permittivity was typically 6% from the measured one, and no crystal's mean error was much over 10%, except in two compounds of Eu, whose values were 20 and 51% too high, but no tested crystal had a moment on a 4d or 5d metal."}, "notes": ["The indices and the reflectance, at normal incidence, hold well below the gap and above the vibrations, and the polarisability is by Clausius and Mossotti's relation.", "Tensors have x along a and y in the plane of a and b, and a Born tensor is that of the atom at its site's listed position, with a row for each direction of the field.", "The remaining notes are on the crystal's structure and ground state.", "A real form can lie above another if it is made at high pressure or temperature. DFT can also misrank two forms, as r²SCAN puts rutile above anatase, and hcp Co above bcc.", "The gap in r²SCAN+U may be too narrow, but a U on Mo or W can also open a gap in a crystal that is really a metal.", "r²SCAN+U can choose the wrong magnetic order, or give one to a crystal that really has none."], "caution": "Some of these results are doubtful; see the notes after them.", "structure": {"cell": {"a": 9.083}, "sites": [["Rb", "8c", 0.25, 0.25, 0.25], ["K", "4a", 0, 0, 0], ["Mo", "4b", 0.5, 0.5, 0.5], ["F", "24e", 0.2735, 0, 0]], "relaxed_in": "r²SCAN+U (U = 2.7 eV on Mo)", "starting_structure": "a calculated one from the Materials Project"}, "values": {"electronic_permittivity": 2.07, "refractive_index": 1.44, "principal_refractive_indices": [1.439, 1.439, 1.439], "birefringence": 0.0, "reflectance_below_the_gap": 0.032, "electronic_polarisability_Å3_per_formula_unit": 11.8, "electronic_permittivity_tensor": [[2.07, 0, 0], [0, 2.07, 0], [0, 0, 2.07]], "born_charges_e": [{"site": "Rb", "mean": 1.23}, {"site": "K", "mean": 1.27}, {"site": "Mo", "mean": 2.93}, {"site": "F", "mean": -1.11, "tensor": [[-1.81, 0, 0], [0, -0.76, 0], [0, 0, -0.76]]}]}, "ground_state": {"method": "r²SCAN+U", "program": "dft", "energy_above_hull_meV_per_atom": 12, "magnetic_order": "ferromagnetic", "kind_of_order_is_decided_in_this_method": false}, "notes_on_the_results": {"notes": ["The structure's stability wasn't tested in HSE06. In r²SCAN+U a vibration at Γ is imaginary, at 77i cm⁻¹.", "The remaining notes are on the crystal's structure and ground state.", "The crystal lies 12 meV per atom above another structure of this formula, one from our own calculations in space group I4/m.", "The magnetic order is undecided, since the lowest states are too close to rank with confidence.", "The gap depends on the order: in r²SCAN+U and on the same k-points, another state, with opposed spins and no net moment, has a gap that is 0.08 eV wider."]}, "run_times": {"this_property": ["HSE06 single point (10 atoms, 16 k-points, spin-polarised): 10 s on 16 vCPUs (AMD EPYC).", "HSE06 DFPT permittivity and Born charges with their ground state (10 atoms, 16 k-points, further k-points of its own for the field's response, spin-polarised): 52 s on 16 vCPUs (AMD EPYC).", "Together these used 17 vCPU-minutes."]}}